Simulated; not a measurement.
{"formula": "CaIrPtAl2", "space_group": "P4/nmm", "property": "optical response and colour of a metal", "method": {"name": "r²SCAN", "program": "dft", "known_error": "In our tests on 21 metals, its reflectance near 633 nm missed the measured one by 4 percentage points in the median, but by 19 to 28 in copper, TiN and AuAl₂, and in an earlier test by 38 in VN."}, "notes": ["The spectrum is that of independent particles, without local fields or spin–orbit coupling. The free electrons' damping isn't calculated, but taken as 0.1 eV. The transitions between bands are smeared by 0.1 eV, and their lifetimes, which would smooth peaks and dips, are left out.", "A reflectance is a flat surface's at normal incidence, and the colour is that of its mirror reflection in daylight. They and ε are means over polarisations. The film is free-standing and has that mean ε, and the sunlight is AM1.5G. The sphere is far smaller than the wavelength, and a value for a range is a mean over photon energy.", "The lowest plasmon is taken as the first energy at which ε₁ rises through zero with an ε₂ under 2, or under 5 if that zero is sharp. The strongest peak of energy loss can lie far higher. Over 8 eV ε₁ often grazes zero, so the plasmon can be many eV wide, and another zero could have counted. Its energy hasn't been tested against measurement."], "values": {"unscreened_plasma_energy_of_free_electrons_eV": 4.59, "least_unscreened_plasma_energy_over_polarisations_eV": 3.37, "polarisation_of_plasmon_and_onset": "across c", "lowest_plasmon_eV": 14.84, "interband_onset_eV": null, "reflectance_percent": {"450 nm": 59, "550 nm": 60, "633 nm": 63, "650 nm": 63}, "permittivity_at_633_nm": {"ε1": -7.0, "ε2": 23}, "interband_ε2": {"0.5 eV": 50, "0.75 eV": 42, "1 eV": 29, "1.25 eV": 22, "1.5 eV": 20, "2 eV": 21, "3 eV": 8.3, "5 eV": 5.5}, "plasmonic_quality_−ε1/ε2_at_633_nm": 0.31, "colour_CIELAB": {"L*": 82, "a*": 1, "b*": 2, "C*": 3}, "sunlight_absorbed_by_an_opaque_piece_percent": 38, "daylight_through_a_10_nm_film_percent": 24, "width_of_hyperbolic_range_eV": 0.0, "absorption_of_a_small_sphere_in_water_um2_per_um3": {"400 to 700 nm": 20, "700 to 1350 nm": 6.0}, "mean_interband_ε2_from_800_to_2500_nm": 32}, "structure": {"origin_choice": 2, "cell": {"a": 4.284, "c": 10.022}, "sites": [["Ca", "2c", 0.25, 0.25, 0.2316], ["Ir", "2a", 0.75, 0.25, 0], ["Pt", "2c", 0.25, 0.25, 0.6304], ["Al", "2b", 0.75, 0.25, 0.5], ["Al", "2c", 0.25, 0.25, 0.8808]], "relaxed_in": "r²SCAN", "starting_structure": "a calculated one from the Open Quantum Materials Database"}, "ground_state": {"method": "r²SCAN", "program": "dft", "energy_above_hull_meV_per_atom": 35, "magnetic_order": "none"}, "notes_on_the_results": {"notes": ["The free electrons' plasma energy is 4.59 eV (5.1 across c and 3.4 along c). The plasmon is given for light polarised across c, where the crystal conducts best. That polarisation's ε₁ first rises through zero at 1.51 eV, but with an ε₂ of 15 that is too damped to count as a plasmon. The lowest zero that is sharp, or has little loss, is the plasmon at 14.84 eV.", "For light polarised across c, the ε₂ of the transitions between bands is already over 1 at 0.3 eV, the lowest energy that is looked at, so no onset is given. A clear window, in which it stays under 1 just above the plasmon, is looked for only where the plasmon lies under 5 eV.", "At 633 nm, depending on the polarisation, it reflects 60% across c and 69% along c, a contrast of 9 points.", "The absorption of a small sphere of it in water has no strong, clear peak between 0.5 and 5 eV, but rises to 71 μm² per μm³ by 5 eV. The sphere's plasmon needs ε₁ near −3.5 and a small ε₂.", "From 7.37 eV to 7.85 eV, ε₁ is negative for one polarisation and positive for another, and that is the widest of several such stretches. But to count as hyperbolic it has to be larger in size than ε₂ in both, and no such range is 0.05 eV wide. Within that stretch it comes nearest at 7.54 eV, where ε is 0.36 + 3.0i across c and −0.32 + 2.7i along c."]}, "run_times": {"this_property": ["r²SCAN single point with independent-particle optics (10 atoms, 294 k-points, 147-point k-mesh for the optics, 138 bands, k·p interpolation between the k-points): 82 s on 4 vCPUs (AMD EPYC)."]}}